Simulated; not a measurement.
{"formula": "Ca2Cr(PO4)2·2H2O", "space_group": "P-1", "property": "relaxed structure and formation energy", "method": {"name": "r²SCAN+U (U = 1 eV on Cr)", "program": "dft", "known_error": "On oxides and halides with a U in our tests, it missed measured formation enthalpies by 0.03 eV per atom and volumes by 1% on average. Its competing phases and elements may have used any of our builds. Put on one zero, their energies agreed within 0.13 meV per atom in nine of ten, but about one magnetic run in fifty ended in another state."}, "notes": ["A learned potential took the relaxation's first steps, and DFT finished it. No distortion of lower symmetry was looked for, except any that an order of spins or orbitals brings, so the crystal may be unstable against one.", "The hull is built from a list of measured and predicted phases of these elements, in the same method. Most of those were relaxed by a learned potential and then loosely by DFT, which in a few left the potential's cell as it was.", "The energies of the metals with a U, and of O₂, F₂ and Cl₂, each have a shift that is fitted to measured formation enthalpies.", "The formation energy leaves out zero-point energy, which matters with so much hydrogen.", "A label such as H1 counts that element's sites, in the structure's order.", "Our list of phases has no other structure of this formula, so none was compared.", "In our tests on oxides, the gap in r²SCAN with a U missed measured ones by 0.5 eV on average, and was about as often too wide as too narrow.", "r²SCAN+U can choose the wrong magnetic order, or give one to a crystal that really has none."], "caution": "Some of these results are doubtful; see the notes after them.", "structure": {"cell": {"a": 5.593, "b": 5.831, "c": 6.588, "alpha": 87.63, "beta": 74.4, "gamma": 69.23}, "sites": [["Ca", "2i", 0.327, 0.4016, 0.7656], ["Cr", "1a", 0, 0, 0], ["H", "2i", 0.0844, 0.7223, 0.3289], ["H", "2i", 0.1937, 0.0676, 0.5718], ["P", "2i", 0.3591, 0.2522, 0.2355], ["O", "2i", 0.0675, 0.1528, 0.7094], ["O", "2i", 0.1365, 0.3301, 0.1228], ["O", "2i", 0.3093, 0.4568, 0.4021], ["O", "2i", 0.3833, 0.0059, 0.3323], ["O", "2i", 0.3778, 0.7579, 0.9307]], "relaxed_in": "r²SCAN+U (U = 1 eV on Cr)", "before_relaxation": {"source": "a calculated one from the Open Quantum Materials Database", "space_group": "P-1", "cell": {"a": 5.513, "b": 5.745, "c": 6.503, "alpha": 88.82, "beta": 76.09, "gamma": 70.39}, "sites": [["Ca", "2i", 0.3293, 0.3999, 0.7675], ["Cr", "1a", 0, 0, 0], ["H", "2i", 0.0867, 0.7173, 0.3373], ["H", "2i", 0.1925, 0.0648, 0.5637], ["P", "2i", 0.3535, 0.2506, 0.236], ["O", "2i", 0.066, 0.1531, 0.7034], ["O", "2i", 0.1247, 0.3248, 0.1223], ["O", "2i", 0.3061, 0.4614, 0.4043], ["O", "2i", 0.3797, 0.0019, 0.3345], ["O", "2i", 0.3872, 0.7562, 0.9332]]}}, "values": {"formation_energy_eV_per_atom": -2.356, "energy_above_hull_meV_per_atom": 24, "band_gap_eV": 2.44, "gap_is_direct": false, "least_direct_gap_eV": 2.53, "density_g_per_cm3": 3.08, "volume_Å3_per_atom": 10.16, "magnetic_order": "ferromagnetic", "kind_of_order_is_decided_in_this_method": false, "net_moment_μB_per_formula_unit": 4.0, "dimensions_of_bonding": 3, "is_polar": false, "nearest_neighbours_Å": {"H–O": 0.99, "P–O": 1.52, "Cr–O": 2.02, "Ca–O": 2.35}, "neighbours": {"Ca": "8 O (7 at 2.35 to 2.52 and 1 at 2.85 Å)", "Cr": "6 O (2 at 2.02, 2 at 2.08 and 2 at 2.54 Å) [CrO₆ octahedron, uneven bonds, angles 84 to 96°]", "H1": "1 O at 0.99 Å, facing 1 O at 1.76 Å (O–H···O 167°)", "H2": "1 O at 1.01 Å, facing 1 O at 1.62 Å (O–H···O 165°)", "P": "4 O at 1.52 to 1.56 Å", "O1": "2 H at 0.99 and 1.01 Å (105° apart), 1 Cr at 2.08 Å and 1 Ca at 2.48 Å", "O2": "1 P at 1.54 Å, 2 Ca at 2.39 and 2.43 Å and 1 Cr at 2.54 Å", "O3": "1 P at 1.55 Å and 2 Ca at 2.43 and 2.44 Å", "O4": "1 P at 1.52 Å and 1 Ca at 2.35 Å", "O5": "1 P at 1.56 Å, 1 Cr at 2.02 Å (P–O–Cr 133°) and 2 Ca at 2.52 and 2.85 Å"}, "shortest_distances_of_other_pairs_Å": {"Ca–P": 3.11, "Ca–Cr": 3.51, "Ca–Ca": 3.86}, "lowest_mixture_of_other_formulas": [{"formula": "Ca9Cr(PO4)7", "space_group": "R3c", "share_of_atoms": 0.338, "formation_energy_eV_per_atom": -3.154}, {"formula": "CaHPO4", "space_group": "P1", "share_of_atoms": 0.263, "formation_energy_eV_per_atom": -2.676, "structure_is_from": "the Materials Project"}, {"formula": "Cr(OH)3", "space_group": "R-3", "share_of_atoms": 0.21, "formation_energy_eV_per_atom": -1.577, "structure_is_by_analogy": true}, {"formula": "CrPO4·H2O", "space_group": "C2/c", "share_of_atoms": 0.135, "formation_energy_eV_per_atom": -2.039, "structure_is_by_analogy": true}, {"formula": "H2", "share_of_atoms": 0.053}], "energy_above_that_mixture_meV_per_atom": 24}, "notes_on_the_results": {"notes": ["Through its 8 O, Ca shares edges with 3 Ca, 2 Cr and 2 P, and corners with 1 Cr and 3 P. Through its 6 O, Cr shares edges with 4 Ca, and corners with 2 Ca and 4 P. Through its 4 O, P shares edges with 2 Ca, and corners with 3 Ca and 2 Cr.", "The formation energy is relative to fcc Ca, Cr's fitted energy, H₂ molecules, black P (measured enthalpies usually start from red P or else from white P, which lies higher) and O₂'s fitted energy.", "The magnetic order is undecided, since the lowest states are too close to rank with confidence.", "Occupations of the d shells' natural orbitals, out of 1 for each spin, with U = 1 eV on Cr: Cr, majority 0.99 × 3, 0.96, 0.21 and minority 0.15, 0.07, 0.04 × 2, 0.03.", "The electrons with a U may settle in several states, and this is the lowest that a search found in this cell.", "The band gap is indirect, from the zone-boundary point k = (0, 0.5, 0) to the zone-boundary point k = (0.5, 0.5, 0). Both edges of the gap belong to the majority spin. The least direct gap within one spin lies at a point near k = (0.21, 0.43, −0.15). Here k is in the reciprocal axes of the conventional cell."]}, "run_times": {"relaxation_and_ground_state": ["The learned potential PET-OMat, first guess at the structure, which DFT may not use (19 atoms): 10 s on 4 vCPUs (AMD EPYC).", "r²SCAN+U single point, 18 runs (spin-polarised): from 8 s (19 atoms, 48 k-points) to 3.5 min (38 atoms, 144 k-points) on 16 vCPUs (Intel Xeon), summing to 11 min.", "r²SCAN+U single point, 2 runs (19 atoms, 36 k-points, spin-polarised, light settings): 13 s each on 4 vCPUs (Intel Xeon).", "r²SCAN+U search for the lowest filling of the orbitals, 2 runs (19 atoms, 18 k-points, spin-polarised, light settings): 11 to 26 s each on 4 vCPUs (Intel Xeon).", "r²SCAN+U relaxation (19 atoms, 48 k-points, spin-polarised, 6 steps): 19 s on 16 vCPUs (Intel Xeon).", "r²SCAN+U single point with band energies, 2 runs (19 atoms, 288 k-points, spin-polarised): 42 s (bands at 189 k-points) and 49 s (bands at 59 k-points) on 16 vCPUs (Intel Xeon).", "Together these used 3.6 vCPU-hours."]}}